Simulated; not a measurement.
{"series": "A free film of cubic P-43m (the rhombohedral R3m phase before any strain) ZrO2 with (111) faces, 5 layers of cations thick, at its crystal's own lattice, with both faces ended alike", "what_changes": "the ending", "about": "These values are gathered from the members' own records, and the series may have further members that aren't given here. A pair of members is compared in the methods that have both. The methods disagree on it if two put it in opposite orders, each by more than any stated margin, and it's otherwise too close to tell if one is within that margin. Signs are counted likewise. A percentage is null where the mean size is within the margin. Agreement between methods doesn't show that they're right.", "quantities": [{"quantity": "the film's gap, in eV", "methods_and_checks": [{"for": ["bare"], "about": "Single points, in VASP unless another code is named, on r²SCAN+rVV10 structures that the learned potential PET-MAD searched, at 0 K with static nuclei. One-shot HSE06 is HSE06's energy and levels on r²SCAN+rVV10's orbitals, without self-consistency. The crystals' ionisation energies in HSE06, one-shot or self-consistent, against 9 from photoemission on oxides and GaN: 7% off on average (our mark is 10%), and 3 are too large in size; the changes between them are 71% off (mark 50%), and 24 of 27 go the right way. This missed our marks. A search with twice the effort, from another seed, found a lower form, by over 0.02 J/m², in 0 of 40 bare films that keep their phase. The largest gain was 0.00 J/m², or 0% of their mean surface energy. The records give the forms so found, but a film with no such start may have missed as much. One-shot gaps are wider than self-consistent ones by 10% in TiO2, 32% in CeO2, and within 5% of them in our other compounds that had both."}, {"for": ["2 × (H2O taken up) on each face", "4 × (H2O taken up) on each face", "1 × (HF taken up) on each face", "2 × (O replaced by NH) on each face"], "about": "Single points, in VASP unless another code is named, on r²SCAN+rVV10 structures that the learned potential PET-MAD searched, at 0 K with static nuclei. One-shot HSE06 is HSE06's energy and levels on r²SCAN+rVV10's orbitals, without self-consistency. The crystals' ionisation energies in HSE06, one-shot or self-consistent, against 9 from photoemission on oxides and GaN: 7% off on average (our mark is 10%), and 3 are too large in size; the changes between them are 71% off (mark 50%), and 24 of 27 go the right way. This missed our marks. A search with twice the effort, from another seed, found a lower form, by over 0.02 J/m², in 3 of 34 films with an ending or moved ions that keep their phase. The largest gain was 0.09 J/m², or 8% of their mean surface energy. The records give the forms so found, but a film with no such start may have missed as much. With hydrogen on the faces, the levels depend on which of several nearly tied arrangements is lowest. In 33 of our first 94 watered films with several forms, those within 0.1 eV of each other differed by over 0.5 eV in the vacuum's step, and by up to 1.9 eV, or 30% of an ionisation energy. One-shot gaps are wider than self-consistent ones by 10% in TiO2, 32% in CeO2, and within 5% of them in our other compounds that had both."}, {"for": ["2 × (O replaced by 2 F) on each face"], "about": "Single points, in VASP unless another code is named, on r²SCAN+rVV10 structures that the learned potential PET-MAD searched, at 0 K with static nuclei. One-shot HSE06 is HSE06's energy and levels on r²SCAN+rVV10's orbitals, without self-consistency. The crystals' ionisation energies in HSE06, one-shot or self-consistent, against 9 from photoemission on oxides and GaN: 7% off on average (our mark is 10%), and 3 are too large in size; the changes between them are 71% off (mark 50%), and 24 of 27 go the right way. This missed our marks. A search with twice the effort, from another seed, found a lower form, by over 0.02 J/m², in 3 of 34 films with an ending or moved ions that keep their phase. The largest gain was 0.09 J/m², or 8% of their mean surface energy. The records give the forms so found, but a film with no such start may have missed as much. One-shot gaps are wider than self-consistent ones by 10% in TiO2, 32% in CeO2, and within 5% of them in our other compounds that had both."}], "members": [{"member": "bare", "note": "It keeps its phase only while its symmetry is held. Its cut leaves two unlike faces.", "r²SCAN+rVV10": 4.12, "one-shot HSE06": 5.37}, {"member": "2 × (H2O taken up) on each face", "note": "It has left its phase, as it was cut, and its middle fits the tetragonal (P4₂/nmc) crystal. Its cut leaves two unlike faces.", "r²SCAN+rVV10": 4.6, "one-shot HSE06": 5.83}, {"member": "4 × (H2O taken up) on each face", "note": "It has left its phase, as it was cut, and its middle fits the tetragonal (P4₂/nmc) crystal. Its cut leaves two unlike faces.", "r²SCAN+rVV10": 4.74, "one-shot HSE06": 5.75}, {"member": "1 × (HF taken up) on each face", "note": "It has left its phase, as it was cut, and its middle fits the tetragonal (P4₂/nmc) crystal. Its cut leaves two unlike faces.", "r²SCAN+rVV10": 4.52, "one-shot HSE06": 5.75}, {"member": "2 × (O replaced by 2 F) on each face", "note": "It has left its phase, as it was cut, and its middle fits the tetragonal (P4₂/nmc) crystal. Its cut leaves two unlike faces.", "r²SCAN+rVV10": 4.78, "one-shot HSE06": 6.0}, {"member": "2 × (O replaced by NH) on each face", "note": "It has left its phase, as it was cut, and its middle fits the tetragonal (P4₂/nmc) crystal. Its cut leaves two unlike faces.", "r²SCAN+rVV10": 3.48, "one-shot HSE06": 4.53}], "agreement": {"margin": 0.05, "one-shot HSE06 against r²SCAN+rVV10": {"on_each_member's_sign": {"agree": 6, "disagree": 0}, "on_each_pair's_order": {"agree": 12, "disagree": 1, "too_close_to_tell": 2}, "mean_difference": 1.17, "mean_absolute_difference_as_percent_of_the_mean_size": 26.6, "mean_absolute_difference_in_changes_between_members_as_percent_of_their_mean_size": 20.7}}}, {"quantity": "the film's energy over the compound's usual crystal, against free H2O at 0 K, in meV per cation", "methods_and_checks": ["Single points, in VASP unless another code is named, on r²SCAN+rVV10 structures that the learned potential PET-MAD searched, at 0 K with static nuclei. One-shot HSE06 is HSE06's energy and levels on r²SCAN+rVV10's orbitals, without self-consistency. r²SCAN+rVV10's adsorption energies of water, with no vibrations, against 10 heats measured on oxides' powders: 39% off on average (our mark is 25%), and 10 are too large in size; the changes between them are 59% off (mark 50%), and 26 of 33 go the right way. This missed our marks. r²SCAN+rVV10's adsorption energies of water and ammonia, with no vibrations, against 6 from thermal desorption off single faces of TiO2 and MgO: 24% off on average (our mark is 25%), and 5 are too large in size; the changes between them are 40% off (mark 50%), and 6 of 6 go the right way. This met our marks. r²SCAN+rVV10's surface energies with water, against 7 measured on powders: 62% off on average (our mark is 25%), and 0 are too large in size; the changes between them are 92% off (mark 50%), and 13 of 17 go the right way. This missed our marks. A search with twice the effort, from another seed, found a lower form, by over 0.02 J/m², in 3 of 34 films with an ending or moved ions that keep their phase. The largest gain was 0.09 J/m², or 8% of their mean surface energy. The records give the forms so found, but a film with no such start may have missed as much."], "members": [{"member": "2 × (H2O taken up) on each face", "note": "It has left its phase, as it was cut, and its middle fits the tetragonal (P4₂/nmc) crystal. Its cut leaves two unlike faces.", "r²SCAN+rVV10": 185.1, "r²SCAN": 162.7, "PBEsol": 159.8, "LDA": 136.5, "one-shot HSE06": 184.2}, {"member": "4 × (H2O taken up) on each face", "note": "It has left its phase, as it was cut, and its middle fits the tetragonal (P4₂/nmc) crystal. Its cut leaves two unlike faces.", "r²SCAN+rVV10": -24.7, "r²SCAN": -14.3, "PBEsol": -19.9, "LDA": -132.3, "one-shot HSE06": 42.9}], "agreement": {"margin": 3.0, "all methods": {"on_each_member's_sign": {"agree": 1, "disagree": 1}, "on_each_pair's_order": {"agree": 1, "disagree": 0}}, "r²SCAN against r²SCAN+rVV10": {"on_each_member's_sign": {"agree": 2, "disagree": 0}, "on_each_pair's_order": {"agree": 1, "disagree": 0}, "mean_difference": -6.0, "mean_absolute_difference_as_percent_of_the_mean_size": 15.6, "mean_absolute_difference_in_changes_between_members_as_percent_of_their_mean_size": 15.6}, "PBEsol against r²SCAN+rVV10": {"on_each_member's_sign": {"agree": 2, "disagree": 0}, "on_each_pair's_order": {"agree": 1, "disagree": 0}, "mean_difference": -10.2, "mean_absolute_difference_as_percent_of_the_mean_size": 14.3, "mean_absolute_difference_in_changes_between_members_as_percent_of_their_mean_size": 14.3}, "LDA against r²SCAN+rVV10": {"on_each_member's_sign": {"agree": 2, "disagree": 0}, "on_each_pair's_order": {"agree": 1, "disagree": 0}, "mean_difference": -78.1, "mean_absolute_difference_as_percent_of_the_mean_size": 74.5, "mean_absolute_difference_in_changes_between_members_as_percent_of_their_mean_size": 28.1}, "one-shot HSE06 against r²SCAN+rVV10": {"on_each_member's_sign": {"agree": 1, "disagree": 1}, "on_each_pair's_order": {"agree": 1, "disagree": 0}, "mean_difference": 33.3, "mean_absolute_difference_as_percent_of_the_mean_size": 32.7, "mean_absolute_difference_in_changes_between_members_as_percent_of_their_mean_size": 32.7}}}, {"quantity": "the energy of the change from the bare film, against free H2O at 0 K, in eV for each (H2O taken up)", "methods_and_checks": ["Single points, in VASP unless another code is named, on r²SCAN+rVV10 structures that the learned potential PET-MAD searched, at 0 K with static nuclei. One-shot HSE06 is HSE06's energy and levels on r²SCAN+rVV10's orbitals, without self-consistency. r²SCAN+rVV10's adsorption energies of water, with no vibrations, against 10 heats measured on oxides' powders: 39% off on average (our mark is 25%), and 10 are too large in size; the changes between them are 59% off (mark 50%), and 26 of 33 go the right way. This missed our marks. r²SCAN+rVV10's adsorption energies of water and ammonia, with no vibrations, against 6 from thermal desorption off single faces of TiO2 and MgO: 24% off on average (our mark is 25%), and 5 are too large in size; the changes between them are 40% off (mark 50%), and 6 of 6 go the right way. This met our marks. r²SCAN+rVV10's surface energies with water, against 7 measured on powders: 62% off on average (our mark is 25%), and 0 are too large in size; the changes between them are 92% off (mark 50%), and 13 of 17 go the right way. This missed our marks. A search with twice the effort, from another seed, found a lower form, by over 0.02 J/m², in 3 of 34 films with an ending or moved ions that keep their phase. The largest gain was 0.09 J/m², or 8% of their mean surface energy. The records give the forms so found, but a film with no such start may have missed as much."], "members": [{"member": "2 × (H2O taken up) on each face", "note": "It has left its phase, as it was cut, and its middle fits the tetragonal (P4₂/nmc) crystal. Its cut leaves two unlike faces.", "r²SCAN+rVV10": -1.478, "r²SCAN": -1.386, "PBEsol": -1.297, "LDA": -1.567, "one-shot HSE06": -1.242}, {"member": "4 × (H2O taken up) on each face", "note": "It has left its phase, as it was cut, and its middle fits the tetragonal (P4₂/nmc) crystal. Its cut leaves two unlike faces.", "r²SCAN+rVV10": -1.263, "r²SCAN": -1.135, "PBEsol": -1.098, "LDA": -1.455, "one-shot HSE06": -0.974}], "agreement": {"margin": 0.03, "all methods": {"on_each_member's_sign": {"agree": 2, "disagree": 0}, "on_each_pair's_order": {"agree": 1, "disagree": 0}}, "r²SCAN against r²SCAN+rVV10": {"on_each_member's_sign": {"agree": 2, "disagree": 0}, "on_each_pair's_order": {"agree": 1, "disagree": 0}, "mean_difference": 0.11, "mean_absolute_difference_as_percent_of_the_mean_size": 8.0, "mean_absolute_difference_in_changes_between_members_as_percent_of_their_mean_size": 16.7}, "PBEsol against r²SCAN+rVV10": {"on_each_member's_sign": {"agree": 2, "disagree": 0}, "on_each_pair's_order": {"agree": 1, "disagree": 0}, "mean_difference": 0.173, "mean_absolute_difference_as_percent_of_the_mean_size": 12.6, "mean_absolute_difference_in_changes_between_members_as_percent_of_their_mean_size": 7.4}, "LDA against r²SCAN+rVV10": {"on_each_member's_sign": {"agree": 2, "disagree": 0}, "on_each_pair's_order": {"agree": 1, "disagree": 0}, "mean_difference": -0.141, "mean_absolute_difference_as_percent_of_the_mean_size": 10.3, "mean_absolute_difference_in_changes_between_members_as_percent_of_their_mean_size": 47.9}, "one-shot HSE06 against r²SCAN+rVV10": {"on_each_member's_sign": {"agree": 2, "disagree": 0}, "on_each_pair's_order": {"agree": 1, "disagree": 0}, "mean_difference": 0.262, "mean_absolute_difference_as_percent_of_the_mean_size": 19.2, "mean_absolute_difference_in_changes_between_members_as_percent_of_their_mean_size": 24.7}}}]}